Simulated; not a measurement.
{"formula": "Fr2TlAlCl6", "space_group": "Fm-3m", "property": "effective masses", "method": {"name": "r²SCAN+rVV10 without spin–orbit coupling or phonons, as the bare bands' conductivity masses, averaged over each edge's carriers at 300 K", "program": "The DFT code and BoltzTraP2 26.3.1", "known_error": "Without spin–orbit coupling, masses in compounds of Tl, Pb, Bi, Po or At can be far off, and in our tests on two lead chalcogenides were about four times the measured ones or more."}, "notes": ["The distance to the next band is the least at one k-point, among the states within 0.1 eV of the edge.", "Spin–orbit coupling on its heavy atoms can change the masses markedly.", "The remaining notes are on the crystal's structure and ground state.", "Nearly all the compounds of Fr from which the hull is built are copies of like elements' compounds, so a missing competing phase is likelier than usual.", "Without spin–orbit coupling, the gap in r²SCAN+rVV10 of a halide of Tl or Pb is typically about 10% too narrow.", "With spin–orbit coupling a gap in r²SCAN+rVV10 is usually too narrow, so it needn't be nearer the real one than the gap without."], "values": {"electron_mass_mₑ": 0.47, "electron_density_of_states_mass_mₑ": 1.2, "effective_density_of_conduction_states_at_300_K_per_cm3": 3.1e+19, "conduction_bottom_at": "L", "distance_to_the_next_conduction_band_eV": 1.49, "hole_mass_mₑ": 1.3, "hole_density_of_states_mass_mₑ": 6.2, "effective_density_of_valence_states_at_300_K_per_cm3": 3.9e+20, "valence_top_at": "X", "distance_to_the_next_valence_band_eV": 0.46}, "structure": {"cell": {"a": 10.713}, "sites": [["Fr", "8c", 0.25, 0.25, 0.25], ["Tl", "4a", 0, 0, 0], ["Al", "4b", 0.5, 0.5, 0.5], ["Cl", "24e", 0.2823, 0, 0]], "relaxed_in": "r²SCAN+rVV10", "starting_structure": "a guess, made by putting other elements into another crystal's structure, with its cell estimated from like compounds, by learned potentials and a fit to DFT's volumes"}, "ground_state": {"method": "r²SCAN+rVV10", "program": "dft", "energy_above_hull_meV_per_atom": 9, "magnetic_order": "none"}, "run_times": {"this_property": ["r²SCAN+rVV10 single point with band energies (10 atoms, 3×3×3 k-mesh, bands at 16 k-points): 20 s on 4 vCPUs (Intel Xeon).", "r²SCAN+rVV10 single point with band energies, 4 runs (10 atoms, 3×3×3 k-mesh): from 7 s (bands at 91 k-points) to 22 s (bands at 320 k-points) on 16 vCPUs (Intel Xeon), summing to 65 s.", "BoltzTraP2, band interpolation and Boltzmann transport (10 atoms, 2 bands, 267 irreducible k-points): 3 s on 4 vCPUs (Intel Xeon).", "Together these used 19 vCPU-minutes."]}}